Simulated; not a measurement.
{"formula": "Zn2Mn3O8", "space_group": "P6_3mc", "property": "refractive index and optical absorption", "method": {"name": "r²SCAN+U by independent particles, moved to HSE06's gap, without excitons, local fields, phonons or spin–orbit coupling", "program": "dft", "known_error": "We have no test on magnets, and in our tests on 54 other crystals with direct gaps over 1.2 eV, it missed the refractive index measured below the gap by 3% on average."}, "notes": ["In a magnet one shift for all transitions is crude, and those within an ion's own shell, which colour many such crystals, are missing.", "The onsets share the error of HSE06's gap. In our tests on 44 magnetic insulators of 3d metals, HSE06 missed the measured gap, mostly an edge of absorption, by 0.7 eV on average, and was usually too wide.", "Coordinates of k are in the reciprocal axes of the conventional cell.", "The remaining notes are on the crystal's structure and ground state.", "In our tests on oxides, the gap in r²SCAN with a U missed measured ones by 0.5 eV on average, and was about as often too wide as too narrow.", "r²SCAN+U can choose the wrong magnetic order, or give one to a crystal that really has none."], "caution": "The crystal's structure or ground state is in some doubt; see the notes after the results.", "values": {"refractive_index_at_long_wavelengths": 2.38, "electronic_permittivity": 5.66, "refractive_index_at_589_nm": 2.52, "refractive_index_at_589_nm_by_polarisation": {"across c": 2.59, "along c": 2.36}, "birefringence_at_long_wavelengths": 0.2, "birefringence_at_589_nm": 0.226, "abbe_number": 12, "onset_of_direct_absorption_at_1_per_μm_eV": 3.13, "onset_above_band_gap_eV": 0.3, "onset_of_direct_absorption_at_10_per_μm_eV": 3.6, "direct_absorption_at_589_nm_per_μm": 0, "efficiency_of_an_ideal_solar_cell_0.5_μm_thick_by_direct_absorption_percent": 3.1}, "structure": {"cell": {"a": 5.756, "c": 9.234}, "sites": [["Zn", "2b", "1/3", "2/3", 0], ["Zn", "2b", "1/3", "2/3", 0.3861], ["Mn", "6c", 0.1636, 0.8364, 0.6742], ["O", "2a", 0, 0, 0.0688], ["O", "2b", "1/3", "2/3", 0.7821], ["O", "6c", 0.158, 0.842, 0.2768], ["O", "6c", 0.482, 0.518, 0.5561]], "relaxed_in": "r²SCAN+U (U = 1.7 eV on Mn)", "starting_structure": "a calculated one from the Materials Project"}, "ground_state": {"method": "r²SCAN+U", "program": "dft", "energy_above_hull_meV_per_atom": 14, "magnetic_order": "ferromagnetic"}, "notes_on_the_results": {"notes": ["Every transition is moved up by 1.29 eV, which makes the least direct gap 3.04 eV, as in HSE06. The band gap in HSE06 is 2.83 eV, and without phonons nothing is absorbed between the two.", "The transition across r²SCAN+U's least direct gap, at a point near k = (0.43, 0, 0), is weak: its Kane energy 2|p|²/m is 0.03 eV, as a mean over polarisations (0.04 across c and 0.00 along c). The first transition at that point whose mean Kane energy is 1 eV or more lies 1.21 eV higher.", "The polarisations' onsets lie close together: their spread, from where one reaches 1 per μm to where all do, is 0.03 eV.", "Up to 10 eV, the mean ε₂, smoothed by 0.1 eV, has a peak of 8.7 at 4.8 eV.", "Sunlight (AM1.5G) offers 2.9 mA/cm² above the band gap of 2.83 eV, of which a film 500 nm thick on a mirror, with no reflection at its front, absorbs 1.4 by direct transitions. With only the radiative loss of a perfect absorber with that gap, a film's efficiency would be 3.1%.", "The remaining notes are on the crystal's structure and ground state.", "The crystal lies 14 meV per atom above another structure of this formula, one built by analogy with a form of Co₂Mn₃O₈, in space group Pmn2_1."]}, "run_times": {"this_property": ["HSE06 single point with band energies (26 atoms, 48 k-points, bands at 5 k-points, spin-polarised): 86 s on 16 vCPUs (AMD EPYC 9R45).", "r²SCAN+U single point with independent-particle optics (26 atoms, 196 k-points, 221 bands, k·p interpolation between the k-points, spin-polarised): 1.9 min on 16 vCPUs (AMD EPYC).", "r²SCAN+U single point with independent-particle optics (26 atoms, 196 k-points, 1 k-point for the optics, 65 empty bands, spin-polarised): 60 s on 16 vCPUs (AMD EPYC).", "Together these used 69 vCPU-minutes."]}}